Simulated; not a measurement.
{"formula": "Ta4NiB", "space_group": "P4/mcc", "property": "Bader charges", "method": {"name": "r²SCAN, with Bader's analysis of the density", "program": "our DFT code", "known_error": "In our tests on over 100 crystals, our DFT code's and VASP's mean charges of an element differed by 0.01 e in the median, and by about 0.3 e at most, in perchlorates, where our DFT code's match a calculation with all the electrons."}, "notes": ["A Bader charge is not an oxidation state: in a salt it's usually smaller, and in an alloy it also counts how the atoms share the space.", "Our own script averages the atoms' charges, and gives any maximum of the density on a bond between two like atoms of a non-metal or metalloid to those atoms.", "Electrons between the atoms, as in an electride, count as an atom's unless the density has a maximum there.", "The values leave out spin–orbit coupling."], "structure": {"cell": {"a": 5.976, "c": 4.868}, "sites": [["Ta", "8m", 0.174, 0.3503, 0], ["Ni", "2a", 0, 0, 0.25], ["B", "2c", 0.5, 0.5, 0.25]], "relaxed_in": "r²SCAN", "starting_structure": "a calculated one, made by putting other elements into a structure from the Materials Project or the Crystallography Open Database and relaxing it with the learned potential PET-OMat"}, "values": {"mean_charges_e": {"Ta": 0.68, "Ni": -1.2, "B": -1.53}, "mean_basin_volumes_Å3": {"Ta": 15.3, "Ni": 14.1, "B": 11.5}}, "ground_state": {"method": "r²SCAN", "program": "our DFT code", "energy_above_hull_meV_per_atom": 31, "magnetic_order": "none"}, "run_times": {"this_property": ["Our DFT code, r²SCAN single point with Bader charges (12 atoms, 490 k-points): 71 s on 4 vCPUs (AMD EPYC)."]}}